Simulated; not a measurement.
{"formula": "Na2HgGaF8", "space_group": "Cmmm", "property": "orbital make-up of the electronic states", "method": {"name": "r²SCAN, with Löwdin's projections of the states", "program": "our DFT code", "known_error": "In our tests on 61 crystals, our DFT code and VASP agreed within 0.05 eV on a centre and 1 point on a share nine times in ten, but another choice of orbitals often changes a share by 10 to 60% of itself, and typically moves a centre by 0.1 eV, or by 0.3 for an early metal's d and 0.7 for a metal's p."}, "notes": ["Our DFT code projects the states on free atoms' orbitals, made orthogonal by Löwdin's method, and our own script averages over energy, so counts and shares are approximate.", "A shell's centre is the mean energy of the middle 80% of its filled states, over all its element's atoms, and its marks are the means around their 10% and 90% points. Its count includes its share of the bonds, so a formally empty shell has one too.", "What a shell has below the lowest energy that is counted, as in the 2s bands of N, O and F, is left out, so its count can be short.", "Energies are from the valence-band top, and states are counted down to −12 eV, or −17 for Hg 5d and Ga 4s. A shell may have gaps between its marks, so its centre is a mean and needn't be a level. Weight in a distant band can pull a mark far out, and the centre too.", "The shares of the highest filled and the lowest empty state are means over any states that are degenerate with them. Those within 0.3 eV can differ, since a flatter band nearby can outweigh that state.", "The rest of the states lies in shells that aren't named, such as most elements' outer s, or in no orbital, as between the atoms. Most metals' empty p shells aren't projected on, so their neighbours' counts and shares take in part of that weight.", "These states are calculated without spin–orbit coupling, which would split Hg 5d.", "The remaining notes are on the crystal's structure and ground state.", "r²SCAN can choose the wrong magnetic order, or give one to a crystal that really has none."], "structure": {"cell": {"a": 6.845, "b": 7.147, "c": 6.677}, "sites": [["Na", "4k", 0, 0, 0.2692], ["Hg", "2b", 0.5, 0, 0], ["Ga", "2c", 0.5, 0, 0.5], ["F", "4g", 0.2054, 0, 0], ["F", "4h", 0.232, 0, 0.5], ["F", "8n", 0, 0.3189, 0.2828]], "relaxed_in": "r²SCAN", "starting_structure": "a calculated one from the Alexandria database"}, "values": {"filled_shells": {"Hg 5d": {"electrons_per_atom": 9.5, "centre_eV": -4.68, "lower_mark_eV": -5.8, "upper_mark_eV": -1.3}, "Ga 4s": {"electrons_per_atom": 0.4, "centre_eV": -4.91, "lower_mark_eV": -5.2, "upper_mark_eV": -4.1}, "Ga 4p": {"electrons_per_atom": 0.5, "centre_eV": -2.82, "lower_mark_eV": -4.1, "upper_mark_eV": -1.5}, "F 2p": {"electrons_per_atom": 5.6, "centre_eV": -1.73, "lower_mark_eV": -4.1, "upper_mark_eV": -0.5}}, "shares_within_0.3_eV_of_the_valence_band_top_percent": {"F 2p": 78, "Hg 5d": 21, "the rest": 1}, "shares_within_0.3_eV_of_the_conduction_band_bottom_percent": {"F 2p": 64, "Hg 5d": 32, "the rest": 4}, "shares_of_the_highest_filled_state_percent": {"F 2p": 71, "Hg 5d": 27, "the rest": 2}, "shares_of_the_lowest_empty_state_percent": {"F 2p": 63, "Hg 5d": 32, "the rest": 4}}, "ground_state": {"method": "r²SCAN", "program": "our DFT code", "energy_above_hull_meV_per_atom": 37, "magnetic_order": "antiferromagnetic"}, "notes_on_the_results": {"notes": ["The remaining notes are on the crystal's structure and ground state.", "At its size, the gap in r²SCAN is typically 20 to 40% too narrow, by our tests, and can be under half the real one."]}, "run_times": {"this_property": ["Our DFT code, r²SCAN single point with density of states (24 atoms, 96 k-points, 539-point k-mesh for the density of states, spin-polarised): 78 s on 16 vCPUs (Intel Xeon)."]}}